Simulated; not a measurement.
{"formula": "Fe13Co2", "space_group": "C2/m", "property": "magnetocrystalline anisotropy and orbital moments", "method": {"name": "r²SCAN with spin–orbit coupling, in the projected form, by second variation, summed by tetrahedra, without the spins' canting", "program": "dft", "known_error": "On 20 ferromagnetic metals in our tests, given their measured structures and orders, it had the measured easy direction for 16 and the anisotropy constant within a factor of two for 10, but another order can reverse its sign. r²SCAN has no unique form for spins that can tilt. On 60 random magnets with small cells, in the DFT code but with smearing, older PAW data and coarser k-meshes, the spin–orbit part in its multicollinear form, which we trust less, differed from the projected form's by a median of 21%, and had the other sign for 6."}, "notes": ["The anisotropy field is 2K/M, the magnetic hardness is √(K/μ₀M²), and the bound on the energy product is for a coercivity as large as that field.", "The anisotropy is for 0 K, and includes the dipolar energy. We haven't tested the orbital moments against measurements.", "An element's sites are numbered as they come in the structure.", "The remaining notes are on the crystal's structure and ground state.", "r²SCAN puts the magnetic metals Cr, Fe and Co too low in energy beside many of their compounds, so one that has been made can seem unstable, most of all where that element is among its competing phases.", "r²SCAN can give a metal moments that are too large, or that the real one lacks, and can choose the wrong order."], "structure": {"cell": {"a": 12.072, "b": 4.029, "c": 7.426, "beta": 105.92}, "sites": [["Fe", "2a", 0, 0, 0], ["Fe", "4i", 0.0681, 0, 0.3991], ["Fe", "4i", 0.1313, 0, 0.7981], ["Fe", "4i", 0.2677, 0, 0.6049], ["Fe", "4i", 0.3318, 0, 0.999], ["Fe", "4i", 0.3981, 0, 0.3991], ["Fe", "4i", 0.469, 0, 0.8014], ["Co", "4i", 0.1998, 0, 0.1993]], "relaxed_in": "r²SCAN", "starting_structure": "a calculated one from the Alexandria database"}, "values": {"anisotropy_constant_MJ_per_m3": 0.11, "anisotropy_energy_meV_per_magnetic_atom": 0.0081, "easy_axis": "[1 0 −0.82]", "hard_axis": "[0.42 0 1]", "direction_is_clear_of_the_k_point_error": true, "anisotropy_field_T": 0.11, "magnetic_hardness_parameter": 0.15, "bound_on_the_energy_product_kJ_per_m3": 215, "spin_magnetisation_T": 2.54, "orbital_moments_μB": {"spins along [1 0 −0.82]": {"Fe1": 0.048, "Fe2": 0.047, "Fe3": 0.051, "Fe4": 0.05, "Fe5": 0.049, "Fe6": 0.048, "Fe7": 0.05, "Co": 0.071}, "spins along b": {"Fe1": 0.049, "Fe2": 0.049, "Fe3": 0.05, "Fe4": 0.048, "Fe5": 0.048, "Fe6": 0.048, "Fe7": 0.05, "Co": 0.071}}}, "ground_state": {"method": "r²SCAN", "program": "dft", "energy_above_hull_meV_per_atom": 7, "magnetic_order": "ferromagnetic"}, "notes_on_the_results": {"notes": ["Spin–orbit coupling is added to the collinear state by second variation. In r²SCAN the spin moments within atomic spheres are Fe1 2.81, Fe2 2.80, Fe3 2.71, Fe4 2.84, Fe5 2.86, Fe6 2.80, Fe7 2.74, Co 1.94 μB. The magnetic atoms are taken to be those of Fe1, Fe2, Fe3, Fe4, Fe5, Fe6, Fe7 and Co.", "The easiest direction is [1 0 −0.82]. Spins along b cost 0.0081 meV per magnetic atom more, and along [0.42 0 1], the hardest, 0.0127. The barrier between the first two is K = 0.112 MJ/m³, to within about 0.024 from the k-points and how they are summed.", "In meV per magnetic atom, the energy along b less that along [1 0 −0.82] is made of +0.0059 from spin–orbit coupling in second variation with smearing, +0.0022 from removing the smearing and +0.0000 from the dipolar fields between the atoms (without a sample's shape). Half the change in each element's spin–orbit energy is Fe +0.0060, Co −0.0003. That splits what two elements cause together equally between them, and would add up to the first part if second order were exact.", "Orbital moments are means over a site's atoms, projected on orthogonalised (Löwdin) atomic orbitals, in second variation, and positive where parallel to the atom's spin.", "The dipolar part is summed over the spin density of the run without spin–orbit coupling. It leaves out each atom's field on itself, taking an atom to be all the points that lie nearest to it. With touching spheres as the atoms, it would be +0.0001 meV per magnetic atom, in place of +0.0000.", "In its projected form, r²SCAN sees the spin density only along the direction that is being tested, so a tilt of the spins away from that direction has no exchange field. Symmetry lets the spins cant when they lie along some of these directions. The projected form leaves out the energy of that canting, which can exceed the whole anisotropy, and reverse its sign.", "The finest k-mesh has 1,800 points. The directions' energies are summed on it by tetrahedra, which have no smearing but converge more slowly with the k-mesh. The density, the spin and orbital moments and the elements' shares have a Gaussian smearing of 0.1 eV. The PAW data and the cutoff, of 561 eV, are the defaults of the DFT code."]}, "run_times": {"this_property": ["r²SCAN single point (15 atoms, 225 k-points, spin-polarised): 40 s on 8 vCPUs (Intel Xeon).", "NumPy and SciPy, dipolar sum over the spin density: 6 s on 8 vCPUs (Intel Xeon).", "r²SCAN single point with force-theorem magnetic anisotropy, continued from the converged state (15 atoms, 225 k-points, 1,800-point k-mesh for the non-self-consistent bands, spin-polarised): 11 min on 8 vCPUs (Intel Xeon).", "Together these used 94 vCPU-minutes."]}}